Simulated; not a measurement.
{"reaction": "Cr(CO)5(N2) → Cr(CO)4(N2) + CO", "what": "Loss of CO from pentacarbonyl(dinitrogen)chromium as a neutral molecule, in the gas", "ligands": {"CO": "carbonyl", "N2": "dinitrogen"}, "about": "Each species is calculated as one uncharged molecule in vacuum, in its lowest form found, whatever its form in a real solid, liquid or vapour. Molecules are chosen to fill series, and some have never been made.", "series": ["Loss of CO from M(CO)5(N2) as a neutral molecule, in the gas", "Loss of CO from Cr(CO)5Z (Z neutral) as a neutral molecule, in the gas"], "method": {"program": "The DFT code, in Gaussian basis sets, with all electrons and scalar relativity (X2C).", "structures": "Shapes, conformers and spins were searched with the learned potential OrbMol-v2. The lowest few of each spin were then relaxed in PBE0-D3(BJ), which also gave the harmonic vibrations. That used x2c-TZVPPall on C and H, and the energies' basis on other atoms.", "energies": "Single points on those structures, each with a search for lower electronic states, in x2c-TZVPPall (quadruple zeta from K on) with added diffuse functions, and with no counterpoise correction. Open shells are unrestricted, and so is a singlet where that lowers it. Each species has the spin that is lowest in ωB97M-V, which is the main method. ωB97M(2) is a double hybrid. Its second-order term can fail badly for a partly filled d shell, above all in the first row.", "CCSD(T)": "On restricted Hartree–Fock orbitals, in x2c-TZVPPall, plus MP2's change on going to x2c-QZVPPall with added diffuse functions. Hf to Hg instead have cc-pwCVTZ-PP and cc-pwCVQZ-PP, with core potentials. The valence is correlated, with any shells just under it, and the rest is frozen. It isn't extrapolated to a complete basis.", "thermal_terms": "An ideal gas at 1 bar, of rigid rotors with PBE0-D3(BJ)'s unscaled harmonic vibrations. The entropy of modes under about 100 cm⁻¹ is damped by Grimme's formula. Only one conformer counts, so entropies and free energies of floppy molecules are rough. All the methods share these terms, and the spin–orbit shift.", "charges_and_bond_orders": "Intrinsic charges and spin populations come from the DFT code's own form of intrinsic atomic orbitals, and bond orders are Wiberg–Mayer indices in similar orbitals.", "spin_orbit_coupling": "Only degenerate radicals' first-order lowering is counted, from their PBE0 orbitals, or for a free atom from the DFT code's built-in PBE atom."}, "check_against_measurements": "On 25 measured binding enthalpies of neutral ligands (mostly CO on transition metals, and amines and ethers on group 13), ωB97M-V is off by a mean of 13 kJ/mol (12%), and misses the marks that were set beforehand. Its changes between like molecules are 52% off, and 23 of the 27 clear ones have the right sign. The other methods' mean errors are PBE0-D3(BJ) 14% (a miss), r²SCAN-D4 17% (a miss), ωB97M(2) 27% (a miss), CCSD(T) 9.9% on 18. CCSD(T)'s leaves out 2 cases with a free Cu atom or opposed spins, withheld by a rule made after this check showed that such values can be far off.", "check_of_the_search": "Of 139 random reactions that were searched again, with 2.5 times the effort and other random starts, 0 of 263 species and 2 of 32 saddles came out over 4 kJ/mol lower. The largest fall in a barrier was 41 kJ/mol (13%). The reaction enthalpies moved by a mean of 0.1 kJ/mol (0.04%). That leaves out 1 whose repeat hadn't ended.", "products_less_reactants": {"enthalpy_at_298_K_kJ_per_mol": {"ωB97M-V": 152.2, "PBE0-D3(BJ)": 173.0, "r²SCAN-D4": 176.9, "ωB97M(2)": 176.8, "CCSD(T)": 165.9}, "agreement": "The 5 values agree on its sign. They span 25 kJ/mol, or 16% of ωB97M-V's.", "its_parts_kJ_per_mol": {"ωB97M-V electronic energy": 159.7, "spin–orbit shift": 0.0, "PBE0-D3(BJ) zero-point energy": -10.4, "heating to 298 K": 2.9}, "PBE0-D3(BJ)_entropy_at_298_K_J_per_mol_K": 169, "ωB97M-V_Gibbs_energy_at_1_bar_kJ_per_mol": {"298 K": 102, "500 K": 67, "700 K": 32}, "D3(BJ)_dispersion's_part_of_PBE0's_value_kJ_per_mol": 11.0}, "the_broken_bond_in_PBE0-D3(BJ)": {"ligand": "CO", "distances_Å": {"Cr–C": 1.895}, "bond_order": 0.77, "relaxed_force_constant_N_per_m": 230, "ligand's_intrinsic_charge_e": -0.06, "ligand's_Bader_charge_e": -0.2, "electronic_energy_to_part_the_unrelaxed_fragments_kJ_per_mol": 190, "their_relaxation_afterwards_kJ_per_mol": {"the rest": -8, "the ligand": -1}}, "ceilings_on_the_rate": {"method": "A rough ceiling, as no path was searched: the equilibrium constant, times the rate at which the two products would rejoin if every collision of hard spheres 5 Å across did so, and at most kT/h. A barrier to rejoining, a change of spin or the need to line up makes the real rate lower, perhaps by powers of ten. It's the forward rate alone, in the high-pressure limit, so a small molecule at a reactor's pressure can be far slower, and a surface far faster. The rates aren't checked against measurements, and an error of 10 kJ/mol changes one 8-fold at 300 °C. The methods share their entropies, whose error can be tenfold too, and isn't in the spread.", "200 °C": {"log10_of_the_rate_per_s": {"ωB97M-V": 2.0, "PBE0-D3(BJ)": -0.3, "r²SCAN-D4": -0.7, "ωB97M(2)": -0.7, "CCSD(T)": 0.5}, "spread_across_methods_in_powers_of_ten": 2.7, "in_ωB97M-V": {"set_by": "the products' parting", "ΔH_kJ_per_mol": 151, "log10_of_the_prefactor_of_exp(−ΔH/RT)_per_s": 18.7}}, "300 °C": {"log10_of_the_rate_per_s": {"ωB97M-V": 4.9, "PBE0-D3(BJ)": 3.0, "r²SCAN-D4": 2.7, "ωB97M(2)": 2.7, "CCSD(T)": 3.7}, "spread_across_methods_in_powers_of_ten": 2.2, "in_ωB97M-V": {"set_by": "the products' parting", "ΔH_kJ_per_mol": 150, "log10_of_the_prefactor_of_exp(−ΔH/RT)_per_s": 18.6}}, "400 °C": {"log10_of_the_rate_per_s": {"ωB97M-V": 7.0, "PBE0-D3(BJ)": 5.4, "r²SCAN-D4": 5.1, "ωB97M(2)": 5.1, "CCSD(T)": 5.9}, "spread_across_methods_in_powers_of_ten": 1.9, "in_ωB97M-V": {"set_by": "the products' parting", "ΔH_kJ_per_mol": 149, "log10_of_the_prefactor_of_exp(−ΔH/RT)_per_s": 18.6}}}, "species": [{"species": "Cr(CO)5(N2)", "name": "pentacarbonyl(dinitrogen)chromium", "formula": "C5CrN2O5", "spin": "singlet", "spins_tried": ["singlet", "triplet", "quintet"], "starts_relaxed": {"by the learned potential": 26, "by DFT, until clearly higher": 3}, "in_PBE0-D3(BJ)": {"bonds_to_the_centre": [{"ligand": "CO", "count": 1, "distances_Å": {"Cr–C": 1.859}, "bond_order": 0.87, "relaxed_force_constant_N_per_m": 269, "ligand's_intrinsic_charge_e": -0.07}, {"ligand": "CO", "count": 4, "distances_Å": {"Cr–C": 1.895}, "bond_order": 0.77, "relaxed_force_constant_N_per_m": 230, "ligand's_intrinsic_charge_e": -0.06}, {"ligand": "N2", "count": 1, "distances_Å": {"Cr–N": 1.973}, "bond_order": 0.44, "relaxed_force_constant_N_per_m": 149, "ligand's_intrinsic_charge_e": 0.0}], "angles_degrees": {"C–Cr–C": [89, 90, 178], "C–Cr–N": [91, 180]}, "centre's_charge_e": {"intrinsic": 0.33, "Bader": 1.19}, "dipole_moment_D": 1.18, "highest_filled_level_eV": -7.15, "orbital_gap_eV": 5.4, "zero_point_energy_kJ_per_mol": 136.0, "entropy_at_298_K_J_per_mol_K": 473, "strongest_harmonic_infrared_bands_[cm⁻¹,km/mol]": [[464, 49], [706, 499], [2092, 4812], [2189, 195], [2374, 254]], "atoms_Å": "Cr 0.000 0.000 0.000; C 0.127 1.100 -1.494; O 0.204 1.774 -2.410; C -1.489 -0.852 -0.804; O -2.379 -1.337 -1.320; C -1.157 1.275 0.791; O -1.848 2.065 1.230; C 1.163 -1.227 -0.855; O 1.862 -1.937 -1.402; C 1.495 0.900 0.739; O 2.393 1.464 1.147; N -0.135 -1.167 1.585; N -0.209 -1.817 2.467"}}, {"species": "Cr(CO)4(N2)", "name": "tetracarbonyl(dinitrogen)chromium", "formula": "C4CrN2O4", "spin": "singlet", "spins_tried": ["singlet", "triplet", "quintet"], "starts_relaxed": {"by the learned potential": 40, "by DFT, until clearly higher": 5}, "in_PBE0-D3(BJ)": {"bonds_to_the_centre": [{"ligand": "CO", "count": 2, "distances_Å": {"Cr–C": 1.893}, "bond_order": 0.81, "relaxed_force_constant_N_per_m": 222, "ligand's_intrinsic_charge_e": -0.09}, {"ligand": "CO", "count": 1, "distances_Å": {"Cr–C": 1.817}, "bond_order": 1.09, "relaxed_force_constant_N_per_m": 301, "ligand's_intrinsic_charge_e": -0.1}, {"ligand": "CO", "count": 1, "distances_Å": {"Cr–C": 1.857}, "bond_order": 0.92, "relaxed_force_constant_N_per_m": 261, "ligand's_intrinsic_charge_e": -0.1}, {"ligand": "N2", "count": 1, "distances_Å": {"Cr–N": 1.961}, "bond_order": 0.45, "relaxed_force_constant_N_per_m": 147, "ligand's_intrinsic_charge_e": -0.02}], "angles_degrees": {"C–Cr–C": [88, 91, 174], "C–Cr–N": [93, 96, 173]}, "centre's_charge_e": {"intrinsic": 0.4, "Bader": 1.17}, "dipole_moment_D": 2.8, "highest_filled_level_eV": -6.86, "orbital_gap_eV": 3.65, "zero_point_energy_kJ_per_mol": 112.2, "entropy_at_298_K_J_per_mol_K": 444, "strongest_harmonic_infrared_bands_[cm⁻¹,km/mol]": [[709, 72], [2049, 1057], [2074, 2957], [2158, 342], [2352, 315]], "atoms_Å": "Cr 0.000 0.000 0.000; C 1.628 0.624 -0.740; O 2.553 1.074 -1.228; C -0.830 0.539 -1.524; O -1.354 0.881 -2.484; C -1.704 -0.440 0.699; O -2.766 -0.624 1.068; C -0.220 1.689 0.739; O -0.368 2.736 1.172; N 0.334 -1.840 -0.587; N 0.531 -2.877 -0.898"}}, {"species": "CO", "name": "carbon monoxide", "formula": "CO", "smiles": "[C-]#[O+]", "spin": "singlet"}], "run_times": ["search over shapes, conformers and spins, with the learned potential OrbMol-v2, 3 runs (2 to 13 atoms): 11 to 80 s each on 4 vCPUs (Intel Xeon).", "PBE0-D3(BJ) relaxations and vibrations, in the DFT code, 2 runs (11 to 13 atoms): 1,533 to 1,624 s each on 8 vCPUs (AMD EPYC).", "single points in four functionals, with PBE0's charges and bond orders, in the DFT code, 2 runs (11 to 13 atoms): 227 to 437 s each on 8 vCPUs (AMD EPYC).", "PBE0-D3(BJ) relaxations and vibrations, in the DFT code (2 atoms): 6 s on 4 vCPUs (AMD EPYC).", "single points in four functionals, with PBE0's charges and bond orders, in the DFT code (2 atoms): 9 s on 4 vCPUs (AMD EPYC).", "CCSD(T) in a triple-zeta basis, and MP2 in a quadruple-zeta one, in the DFT code, 2 runs (11 to 13 atoms): 643 to 1,378 s each on 16 vCPUs (AMD EPYC, Intel Xeon).", "CCSD(T) in a triple-zeta basis, and MP2 in a quadruple-zeta one, in the DFT code (2 atoms): 3 s on 4 vCPUs (AMD EPYC).", "PBE0-D3(BJ) single points of the two unrelaxed fragments, in the DFT code (11 atoms): 76 s on 4 vCPUs (AMD EPYC)."]}